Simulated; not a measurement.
{"material": "amorphous SiO₂/largely crystalline HfO₂ with an oxide layer of 75% Al and 25% Ga", "family": "dipole layers between amorphous silica and largely crystalline hafnia", "design": {"dopant": "Ga", "codopant": "Al", "share": 75}, "added_cations_1e14_per_cm2": {"Al": 5.44, "Ga": 1.81}, "method": "Learned potentials made this structure. NEP89 quenched the two films, and PET-MAD relaxed them, and then, with every mass set to 25 u, melted the middle of the stack at 5000 K, held it at 3200 K for 4.5 ps, cooled it to 1400 K in 9 ps and then to 100 K, and relaxed it. r²SCAN at 500 eV (PAW, Γ point, dipole correction) then relaxed it for up to 12 steps, towards 0.12 eV/Å. Atoms tagged 0 stayed where the potentials put them, and those tagged 2 moved as one body. The undoped stacks' and crystalline oxides' values were calculated beforehand in the DFT code, with the same PAW files. A threshold shift is the vacuum step of a blank, which is the same stack with a layer of HfO₂, less this stack's.", "check_against_measurements": "This method missed its check: for six elements, differences between mean shifts were 0.32 V off, where 0.25 was allowed and predicting no change gives 0.44. That supports a large change's direction, and not its size. The other quantities are unchecked. Measured with Al alone, in other stacks: +40 mV for each 10¹⁴/cm² (Suarez-Segovia et al., IEEE Electron Device Letters), and +0.12 V for 0.56 nm of its oxide (Zheng et al., IEEE Transactions on Electron Devices, 2022). No measured shift was compared for Ga.", "limits": "There is no silicon channel, gate metal or fixed charge, and the layer was put at the interface by hand. The potentials have no explicit long-range electrostatics. PET-MAD's energies favour large dipoles more than r²SCAN's do, so it probably exaggerates differences between layers. The slab's free faces can set its gap. The melt's height is fixed by an assumed volume for each oxide, which the added thickness mostly repeats.", "note": "This is one small glass. Its step scatters from glass to glass by 0.6 to 1.2 V, depending on the layer, so only the mean of many is a prediction. A state's shares are as the DFT code divides it among the atoms, and another division would give other shares.", "zero_of_the_shifts": "The blank only adds HfO₂ to HfO₂, which should shift nothing, yet its vacuum step lies 0.26 ± 0.05 V from that of the stack with no layer, for an unknown cause. So the zero of these shifts is unsure by about that much, and those from the blank were mostly more negative than the measured ones.", "threshold_shift_of_all_cells_V": {"mean": 0.193, "standard_error": 0.076, "cells": 128, "mean_from_the_stack_with_no_layer": 0.458}, "r2SCAN": {"vacuum_step_hafnia_less_silica_eV": -1.449, "slab_gap_eV": 4.182, "highest_filled_state_shares": {"Si": 0.0, "O": 0.94, "Hf": 0.06, "Ga": 0.0, "Al": 0.0}, "lowest_empty_state_shares": {"Si": 0.0, "O": 0.4, "Hf": 0.6, "Ga": 0.0, "Al": 0.0}, "threshold_shift_V": -0.468, "largest_force_left_eV_per_angstrom": 0.075, "dopants": {"Al": {"effective_coordination_number": 4.07, "oxygen_bond_angstrom": 1.791, "share_of_its_oxygens_on_Si": 0.29, "share_of_its_oxygens_on_Hf": 0.71}, "Ga": {"effective_coordination_number": 4.32, "oxygen_bond_angstrom": 1.885, "share_of_its_oxygens_on_Si": 0.38, "share_of_its_oxygens_on_Hf": 0.38}}, "Si_O_Si_bridges": 42, "oxygens_on_one_Si": 12, "O_O_bonds": 0}, "structure_from_the_learned_potentials": {"cell_angstrom": [10.5, 10.5, 28.0], "elements": "Si Si O O Si O Si O O O O O Si O O O Si O O O O Si O O Si O O O O O Si O O O O O O Si O O Si O O O Si O O O O O O Si O Si O O O Si O Si Si O Si Si Si Si Si O Si O Si O O O O Hf O Hf O O Hf O O Hf Hf Hf O Hf Hf O Hf O O O O O O O O Hf Hf O O O Hf Hf O Hf O O O O O Hf O O Hf Hf O O O Hf O O O O O Hf O O O Hf Hf O O O O Hf Hf Hf O O O O Ga O O O Al Ga Al Al O O O Al O O O Al O Al O O", "tags": "11101100101010010100111100111001100011101110011100100000011110100000011022212222111112112111122221212221221222112112221111211121112221221121212111111111111111111111", "positions_angstrom": [[3.1, 8.76, 15.921], [7.451, 6.526, 11.773], [9.53, 7.696, 9.802], [8.092, 8.083, 7.579], [0.151, 2.7, 8.931], [5.308, 1.817, 14.825], [3.524, 4.917, 7.605], [3.116, 3.634, 6.66], [1.757, 10.057, 10.146], [4.098, 6.416, 5.113], [3.889, 3.38, 11.205], [0.769, 2.7, 5.684], [0.566, 0.314, 10.99], [2.774, 8.664, 6.083], [2.64, 6.227, 7.246], [7.532, 1.198, 9.578], [5.498, 5.743, 5.745], [10.258, 4.088, 9.751], [1.29, 6.825, 5.157], [4.812, 10.078, 5.677], [4.068, 8.603, 10.199], [3.172, 4.781, 10.713], [0.45, 7.246, 12.097], [3.924, 0.705, 10.618], [6.309, 0.128, 5.871], [5.06, 5.32, 7.252], [6.341, 7.165, 10.722], [3.976, 6.114, 11.002], [3.048, 4.596, 9.126], [6.863, 2.955, 7.314], [2.055, 2.389, 6.64], [5.215, 2.286, 9.074], [4.772, 7.938, 12.698], [10.346, 6.828, 7.498], [1.585, 2.335, 8.198], [8.13, 5.674, 8.592], [1.011, 1.017, 12.397], [7.536, 2.073, 10.968], [5.998, 2.008, 11.604], [6.619, 6.899, 5.689], [1.217, 1.58, 13.915], [10.445, 1.479, 9.99], [8.347, 7.817, 12.251], [3.594, 10.123, 8.112], [2.75, 7.057, 5.852], [7.696, 3.523, 10.239], [8.668, 5.648, 11.128], [10.007, 9.671, 11.382], [6.418, 1.572, 5.112], [9.166, 7.465, 5.257], [6.495, 10.03, 13.584], [3.431, 10.082, 6.506], [10.021, 4.987, 5.747], [7.791, 7.989, 5.972], [2.642, 0.963, 6.142], [6.151, 4.342, 5.138], [6.517, 0.387, 7.456], [4.805, 7.504, 11.152], [8.34, 1.678, 12.286], [3.328, 9.971, 9.732], [4.717, 2.092, 10.606], [9.66, 3.036, 7.667], [8.714, 4.7, 9.843], [9.029, 7.041, 8.418], [10.364, 6.546, 5.887], [6.956, 3.012, 5.681], [6.589, 1.735, 8.342], [8.534, 3.008, 5.285], [9.867, 3.431, 6.092], [7.215, 4.193, 18.847], [9.742, 8.064, 11.396], [7.341, 9.453, 5.419], [5.982, 7.439, 22.882], [8.374, 9.188, 20.875], [3.174, 0.438, 22.829], [9.304, 3.923, 15.218], [5.653, 2.189, 21.071], [9.791, 0.435, 21.36], [5.982, 0.439, 22.882], [3.125, 9.19, 20.873], [8.9, 5.494, 18.615], [5.898, 2.139, 17.873], [4.383, 4.068, 19.259], [3.649, 2.199, 18.642], [7.157, 1.315, 13.957], [7.126, 9.188, 22.459], [7.274, 10.449, 18.33], [5.625, 5.394, 18.262], [4.54, 7.439, 21.355], [9.198, 2.671, 17.177], [0.211, 7.8, 17.489], [8.79, 5.551, 16.49], [3.935, 9.867, 14.995], [5.653, 5.688, 21.07], [3.124, 2.19, 20.873], [0.732, 0.435, 22.885], [3.124, 5.692, 20.873], [3.612, 9.223, 17.43], [8.422, 3.94, 22.834], [5.573, 9.207, 18.428], [1.878, 5.686, 22.46], [5.982, 3.94, 22.884], [0.403, 9.187, 21.072], [1.796, 0.615, 15.063], [7.127, 5.688, 22.46], [1.877, 2.186, 22.46], [1.613, 8.187, 15.991], [7.127, 2.188, 22.46], [0.732, 3.937, 22.888], [3.173, 3.938, 22.828], [1.907, 7.527, 18.883], [9.59, 7.281, 19.198], [8.374, 2.19, 20.876], [5.576, 8.542, 14.379], [2.722, 2.406, 13.811], [3.174, 7.439, 22.831], [9.79, 7.436, 21.36], [4.541, 3.94, 21.356], [0.521, 9.567, 18.153], [4.414, 0.252, 19.244], [4.914, 7.423, 19.176], [2.248, 5.516, 18.776], [0.402, 5.686, 21.073], [1.979, 1.021, 18.615], [5.808, 4.517, 16.45], [8.883, 8.415, 16.547], [0.402, 2.187, 21.075], [0.313, 2.244, 18.418], [9.784, 3.793, 19.335], [8.053, 0.662, 15.552], [0.734, 7.436, 22.885], [1.879, 9.185, 22.459], [9.79, 3.936, 21.361], [9.572, 0.982, 19.224], [8.423, 7.439, 22.835], [8.423, 0.437, 22.833], [1.94, 3.496, 18.68], [2.287, 9.518, 18.966], [4.542, 0.44, 21.357], [7.803, 2.133, 18.7], [5.652, 9.189, 21.069], [7.138, 6.714, 18.003], [8.374, 5.69, 20.875], [0.506, 5.668, 17.798], [6.312, 5.048, 14.434], [3.652, 2.246, 16.608], [6.638, 5.542, 12.719], [3.491, 5.592, 17.225], [0.765, 5.836, 13.047], [3.007, 4.138, 13.391], [5.388, 2.786, 16.322], [3.38, 5.84, 15.467], [9.899, 5.156, 13.865], [6.27, 8.972, 16.507], [2.019, 5.497, 14.358], [7.846, 9.894, 16.712], [0.05, 2.529, 14.47], [1.972, 4.774, 11.888], [7.458, 3.501, 14.602], [7.759, 7.038, 16.371], [6.694, 6.843, 15.002], [3.533, 1.202, 15.088], [3.994, 7.479, 15.401], [4.422, 4.807, 14.371]]}, "structure_after_r2SCAN": {"cell_angstrom": [10.5, 10.5, 28.0], "elements": "Si Si O O Si O Si O O O O O Si O O O Si O O O O Si O O Si O O O O O Si O O O O O O Si O O Si O O O Si O O O O O O Si O Si O O O Si O Si Si O Si Si Si Si Si O Si O Si O O O O Hf O Hf O O Hf O O Hf Hf Hf O Hf Hf O Hf O O O O O O O O Hf Hf O O O Hf Hf O Hf O O O O O Hf O O Hf Hf O O O Hf O O O O O Hf O O O Hf Hf O O O O Hf Hf Hf O O O O Ga O O O Al Ga Al Al O O O Al O O O Al O Al O O", "tags": "11101100101010010100111100111001100011101110011100100000011110100000011022212222111112112111122221212221221222112112221111211121112221221121212111111111111111111111", "positions_angstrom": [[3.178, 8.987, 15.586], [7.519, 6.585, 11.636], [9.545, 7.747, 9.763], [8.092, 8.083, 7.579], [0.164, 2.717, 8.915], [5.4, 1.977, 14.578], [3.524, 4.917, 7.605], [3.116, 3.634, 6.66], [1.776, 10.075, 10.129], [4.098, 6.416, 5.113], [4.013, 3.465, 11.194], [0.769, 2.7, 5.684], [0.584, 0.35, 10.95], [2.774, 8.664, 6.083], [2.64, 6.227, 7.246], [7.586, 1.22, 9.532], [5.498, 5.743, 5.745], [10.299, 4.109, 9.725], [1.29, 6.825, 5.157], [4.812, 10.078, 5.677], [4.142, 8.674, 10.119], [3.28, 4.838, 10.643], [0.555, 7.394, 11.984], [3.917, 0.765, 10.634], [6.309, 0.128, 5.871], [5.06, 5.32, 7.252], [6.467, 7.256, 10.545], [4.114, 6.166, 10.806], [3.045, 4.551, 9.098], [6.863, 2.955, 7.314], [2.055, 2.389, 6.64], [5.231, 2.283, 9.078], [4.896, 7.989, 12.527], [10.346, 6.828, 7.498], [1.585, 2.335, 8.198], [8.13, 5.674, 8.592], [1.065, 1.031, 12.344], [7.613, 2.123, 10.886], [6.088, 2.015, 11.567], [6.619, 6.899, 5.689], [1.297, 1.686, 13.81], [10.453, 1.506, 9.967], [8.404, 7.845, 12.195], [3.594, 10.123, 8.112], [2.75, 7.057, 5.852], [7.7, 3.569, 10.166], [8.755, 5.678, 11.074], [9.984, 9.749, 11.325], [6.418, 1.572, 5.112], [9.166, 7.465, 5.257], [6.669, 10.168, 13.328], [3.431, 10.082, 6.506], [10.021, 4.987, 5.747], [7.791, 7.989, 5.972], [2.642, 0.963, 6.142], [6.151, 4.342, 5.138], [6.517, 0.387, 7.456], [4.928, 7.558, 10.989], [8.493, 1.81, 12.164], [3.347, 10.022, 9.723], [4.766, 2.122, 10.618], [9.66, 3.036, 7.667], [8.758, 4.712, 9.807], [9.029, 7.041, 8.418], [10.364, 6.546, 5.887], [6.956, 3.012, 5.681], [6.589, 1.735, 8.342], [8.534, 3.008, 5.285], [9.867, 3.431, 6.092], [7.334, 4.423, 18.549], [9.783, 8.142, 11.336], [7.341, 9.453, 5.419], [6.097, 7.684, 22.544], [8.489, 9.433, 20.537], [3.29, 0.683, 22.492], [9.37, 4.086, 14.985], [5.768, 2.434, 20.734], [9.906, 0.68, 21.023], [6.096, 0.684, 22.545], [3.24, 9.434, 20.535], [9.018, 5.728, 18.299], [6.027, 2.357, 17.557], [4.518, 4.284, 18.942], [3.76, 2.44, 18.333], [7.248, 1.463, 13.76], [7.241, 9.433, 22.122], [7.372, 10.655, 18.063], [5.737, 5.645, 17.991], [4.655, 7.684, 21.018], [9.299, 2.917, 16.882], [0.314, 8.034, 17.14], [8.882, 5.76, 16.185], [4.031, 10.068, 14.646], [5.768, 5.933, 20.732], [3.239, 2.435, 20.536], [0.848, 0.68, 22.548], [3.239, 5.937, 20.536], [3.688, 9.48, 17.089], [8.538, 4.184, 22.497], [5.664, 9.454, 18.117], [1.993, 5.931, 22.123], [6.097, 4.185, 22.546], [0.518, 9.432, 20.735], [1.902, 0.791, 15.004], [7.242, 5.933, 22.123], [1.992, 2.431, 22.123], [1.701, 8.385, 15.63], [7.242, 2.432, 22.123], [0.847, 4.182, 22.551], [3.288, 4.183, 22.491], [1.995, 7.772, 18.546], [9.706, 7.523, 18.868], [8.489, 2.434, 20.538], [5.699, 8.731, 14.139], [2.797, 2.497, 13.598], [3.289, 7.684, 22.494], [9.905, 7.681, 21.023], [4.656, 4.184, 21.019], [0.626, 9.805, 17.778], [4.523, 0.5, 18.913], [5.01, 7.664, 18.852], [2.33, 5.76, 18.472], [0.517, 5.931, 20.736], [2.086, 1.258, 18.313], [5.929, 4.745, 16.184], [8.982, 8.62, 16.226], [0.516, 2.432, 20.738], [0.438, 2.479, 18.092], [9.91, 4.03, 19.009], [8.182, 0.882, 15.351], [0.849, 7.681, 22.548], [1.994, 9.43, 22.122], [9.905, 4.181, 21.024], [9.695, 1.216, 18.892], [8.538, 7.684, 22.497], [8.538, 0.682, 22.495], [2.052, 3.74, 18.361], [2.372, 9.756, 18.632], [4.656, 0.685, 21.02], [7.914, 2.375, 18.391], [5.767, 9.434, 20.732], [7.253, 6.944, 17.698], [8.489, 5.935, 20.538], [0.61, 5.895, 17.464], [6.378, 5.213, 14.248], [3.762, 2.507, 16.317], [6.639, 5.599, 12.51], [3.619, 5.829, 16.974], [0.872, 5.961, 12.88], [3.058, 4.249, 13.286], [5.51, 3.013, 16.024], [3.477, 6.06, 15.231], [9.985, 5.284, 13.624], [6.381, 9.203, 16.215], [2.084, 5.644, 14.208], [7.969, 10.093, 16.466], [0.168, 2.692, 14.319], [2.061, 4.895, 11.766], [7.525, 3.644, 14.395], [7.871, 7.24, 16.065], [6.794, 7.031, 14.722], [3.648, 1.376, 14.864], [4.094, 7.69, 15.152], [4.482, 4.963, 14.178]]}, "run_times": ["melt and quench of 2 cells with the learned potential PET-MAD, 64 runs (164 atoms): 2,020 to 6,448 s each on 4 vCPUs (AMD EPYC, Intel Xeon).", "r²SCAN relaxation, 128 runs (164 atoms): 102 to 666 s each on 16 vCPUs (AMD EPYC, Intel Xeon).", "HSE06 single point, 4 runs (164 atoms): 408 to 1,128 s each on 16 vCPUs (AMD EPYC, Intel Xeon)."]}